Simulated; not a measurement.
{"formula": "Y2HfPd9", "space_group": "P4/mmm", "property": "plasma frequency and Fermi velocity", "method": {"name": "r²SCAN", "program": "The DFT code and BoltzTraP2 26.3.1", "known_error": "In our tests on 28 metals, its plasma frequencies missed the measured ones by 13% in the median and were mostly too high, most of all in the magnets Fe and FeSn, at 1.7 and 2.6 times the measured."}, "notes": ["BoltzTraP2 interpolated the bands from 270 irreducible k-points. The sums over the Fermi surface are at 300 K, without spin–orbit coupling. The plasma frequency is Drude's, unscreened. All electrons are taken to have one mean free path λ, which isn't calculated. Correlations that make electrons heavier are left out."], "values": {"plasma_frequency_eV": 4.01, "rms_fermi_velocity_1e5_m_per_s": 6.53, "resistivity_times_mean_free_path_1e-16_ohm_m2": 21.5, "lowest_plasma_frequency_eV": 4.0, "highest_plasma_frequency_eV": 4.02, "resistivity_times_mean_free_path_along_best_axis_1e-16_ohm_m2": 20.4, "resistivity_times_mean_free_path_along_worst_axis_1e-16_ohm_m2": 23.9}, "structure": {"cell": {"a": 4.055, "c": 12.175}, "sites": [["Y", "2g", 0, 0, 0.332], ["Hf", "1a", 0, 0, 0], ["Pd", "1c", 0.5, 0.5, 0], ["Pd", "2e", 0, 0.5, 0.5], ["Pd", "2h", 0.5, 0.5, 0.3289], ["Pd", "4i", 0, 0.5, 0.1573]], "relaxed_in": "r²SCAN", "starting_structure": "a calculated one from the Alexandria database"}, "ground_state": {"method": "r²SCAN", "program": "dft", "energy_above_hull_meV_per_atom": 0, "magnetic_order": "none"}, "notes_on_the_results": {"notes": ["The plasma frequency is 4.02 eV in the ab plane and 4.00 along c, with a root mean square of 4.01. On their own k-mesh, these sums have 0.24 states per eV and atom at the Fermi level.", "The resistivity times λ is 20.4 × 10⁻¹⁶ Ω m² in the ab plane and 23.9 along c, with a harmonic mean of 21.5."]}, "run_times": {"this_property": ["r²SCAN single point with band energies (12 atoms, 256 k-points, bands at 50 k-points): 25 s on 4 vCPUs (AMD EPYC).", "r²SCAN single point with band energies, 4 runs (12 atoms, 256 k-points): from 13 s (bands at 112 k-points) to 29 s (bands at 320 k-points) on 16 vCPUs (AMD EPYC), summing to 80 s.", "BoltzTraP2, band interpolation and Boltzmann transport, 3 runs (12 atoms): from 11 s (8 bands, 270 irreducible k-points) to 12 s (8 bands, 112 irreducible k-points) on 4 vCPUs (AMD EPYC), summing to 35 s.", "Together these used 25 vCPU-minutes."]}}